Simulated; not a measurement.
{"formula": "LiV(HPO4)2", "space_group": "P2_12_12", "property": "magnetic ground state among collinear orders", "method": {"name": "r²SCAN+U (U = 1 eV on V)", "program": "dft", "known_error": "On oxides and halides with a U in our tests, it told rightly whether a magnet has a net moment or is an antiferromagnet in 158 of 184, missed measured ordered moments by 0.3 μB on average, and gave an order to 10 of 11 that really have none. Its competing phases and elements may have used any of our builds. Put on one zero, their energies agreed within 0.13 meV per atom in nine of ten, but about one magnetic run in fifty ended in another state."}, "notes": ["The moments are spins alone, and a site's is that within a sphere whose radius is about 0.4 of its atom's shortest bond.", "In our tests on oxides, the gap in r²SCAN with a U missed measured ones by 0.5 eV on average, and was about as often too wide as too narrow."], "caution": "Some of these results are doubtful; see the notes after them.", "values": {"magnetic_order": "ferromagnetic", "kind_of_order_is_decided_in_this_method": false, "net_moment_μB_per_formula_unit": 2.0, "magnetisation_T": 0.17, "site_moments_μB": {"V": 1.56}, "list_of_orders": [{"order": "spins opposed in all of the V–V pairs at 5.35 Å, none at 5.76 Å and none at 6.83 Å", "energy_meV_per_magnetic_atom": -0.2}, {"order": "parallel spins", "energy_meV_per_magnetic_atom": 0}, {"order": "spins opposed in all of the V–V pairs at 5.35 Å, half at 5.76 Å and none at 6.83 Å", "energy_meV_per_magnetic_atom": 0.1}, {"order": "spins opposed in all of the V–V pairs at 5.35 Å, half at 5.76 Å and all at 6.83 Å", "energy_meV_per_magnetic_atom": 0.1}]}, "structure": {"cell": {"a": 6.825, "b": 7.701, "c": 5.349}, "sites": [["Li", "2a", 0, 0, 0.0708], ["V", "2b", 0, 0.5, 0.757], ["H", "4c", 0.0055, 0.204, 0.4367], ["P", "4c", 0.2207, 0.65, 0.2614], ["O", "4c", 0.0489, 0.7885, 0.2641], ["O", "4c", 0.0786, 0.2391, 0.733], ["O", "4c", 0.1987, 0.5393, 0.4949], ["O", "4c", 0.2057, 0.5451, 0.0196]], "relaxed_in": "r²SCAN+U (U = 1 eV on V)", "starting_structure": "a calculated one from the Materials Project"}, "ground_state": {"method": "r²SCAN+U", "program": "dft", "energy_above_hull_meV_per_atom": 4}, "notes_on_the_results": {"notes": ["By their coarse meshes of k-points, the list's energies can be several meV off.", "The lowest orders that were compared lie within 1 meV per magnetic atom of each other, so in this method the crystal would order only below about 10 K, if at all, unless other pairs of spins couple more strongly.", "The magnetic order is undecided, since the lowest states are too close to rank with confidence. One of them has opposed spins and no net moment, and the values are for another.", "No state is clearly lower than this one, of those found from nine collinear starts. The list's distances and energies, per V, are from rougher runs with fewer k-points, on the structure relaxed from parallel spins. With the full k-points, and relaxed only where that promised a gain, the best other state lies 0.2 meV per V lower. That is so slight that parallel spins are shown by convention. The gap depends on the order: in r²SCAN+U and on the same k-points, another state, with opposed spins and no net moment, has a gap that is 0.34 eV wider. The list leaves out further states, from +0.4 up.", "The electrons with a U may settle in several states, and this is the lowest that a search found in this cell."]}}